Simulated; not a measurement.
{"formula": "GdYbRh2B2N2", "space_group": "P4mm", "property": "relaxed structure and formation energy", "method": {"name": "r²SCAN", "program": "dft", "known_error": "On compounds other than oxides and halides in our tests, it missed measured formation enthalpies by 0.06 eV per atom and volumes by 1.6% on average. Its competing phases and elements may have used any of our builds. Put on one zero, their energies agreed within 0.13 meV per atom in nine of ten, but about one magnetic run in fifty ended in another state."}, "notes": ["A learned potential took the relaxation's first steps, and DFT finished it. No distortion of lower symmetry was looked for, except any that an order of spins or orbitals brings, so the crystal may be unstable against one.", "The values with spin–orbit coupling rest on a further run, with no atom moved and the spins started along c. All the others leave it out.", "The hull is built from a list of measured and predicted phases of these elements, in the same method. Most of those were relaxed by a learned potential and then loosely by DFT, which in a few left the potential's cell as it was.", "In our tests the cohesive energies of 22 transition metals missed by 0.4 eV per atom on average, and a compound carries its elements' errors in proportion.", "The states at the Fermi level are averaged over about 0.1 eV.", "A label such as B1 counts that element's sites, in the structure's order.", "Our list of phases has no other structure of this formula, so none was compared.", "r²SCAN binds trivalent Yb too weakly, by about 0.6 eV for each Yb atom beyond its usual error, and divalent YbCl₂ by 0.4, in our tests against measurement. It also puts Yb's filled 4f levels too high, which narrows the gap of a compound of divalent Yb or closes it.", "r²SCAN can give a metal moments that are too large, or that the real one lacks, and can choose the wrong order."], "structure": {"cell": {"a": 3.714, "c": 7.406}, "sites": [["Gd", "1a", 0, 0, 0], ["Yb", "1b", 0.5, 0.5, 0.3282], ["Rh", "2c", 0.5, 0, 0.6641], ["B", "1a", 0, 0, 0.5078], ["B", "1b", 0.5, 0.5, 0.8205], ["N", "1a", 0, 0, 0.3129], ["N", "1b", 0.5, 0.5, 0.0178]], "relaxed_in": "r²SCAN", "before_relaxation": {"source": "a calculated one from the Open Quantum Materials Database", "space_group": "P4mm", "cell": {"a": 3.718, "c": 7.466}, "sites": [["Gd", "1a", 0, 0, 0], ["Yb", "1b", 0.5, 0.5, 0.3288], ["Rh", "2c", 0.5, 0, 0.6613], ["B", "1a", 0, 0, 0.4984], ["B", "1b", 0.5, 0.5, 0.8198], ["N", "1a", 0, 0, 0.3088], ["N", "1b", 0.5, 0.5, 0.014]]}}, "values": {"formation_energy_eV_per_atom": -1.219, "energy_above_hull_meV_per_atom": 0, "cohesive_energy_eV_per_atom": 6.08, "band_gap_eV": 0.0, "states_at_fermi_level_per_eV_per_atom": 0.67, "unenhanced_sommerfeld_coefficient_mJ_per_K2_per_mol_of_atoms": 1.57, "density_g_per_cm3": 9.52, "volume_Å3_per_atom": 12.77, "magnetic_order": "antiferromagnetic", "kind_of_order_is_decided_in_this_method": true, "net_moment_μB_per_formula_unit": 0.0, "formation_energy_with_spin_orbit_eV_per_atom": -1.226, "band_gap_with_spin_orbit_eV": 0.0, "states_at_fermi_level_with_spin_orbit_per_eV_per_atom": 0.81, "dimensions_of_bonding": 3, "is_polar": true, "nearest_neighbours_Å": {"B–N": 1.44, "Rh–B": 2.19, "Yb–N": 2.3, "Gd–N": 2.32}, "neighbours": {"Gd": "5 N (1 at 2.32 and 4 at 2.63 Å), 5 B (4 at 2.94 and 1 at 3.65 Å), 4 Rh at 3.10 Å, 4 Yb at 3.58 Å and 4 Gd at 3.71 Å [1 more B at 3.76 Å]", "Yb": "5 N (1 at 2.30 and 4 at 2.63 Å), 4 B at 2.94 Å, 4 Rh at 3.10 Å and 4 Gd at 3.58 Å", "Rh": "4 B at 2.19 Å, 4 Rh at 2.63 Å, 2 Gd at 3.10 Å and 2 Yb at 3.10 Å [RhB₄ tetrahedron, angles 106 to 116°]", "B1 and B2": "1 N at 1.44 to 1.46 Å and 4 Rh at 2.19 Å", "N1": "1 B at 1.44 Å, 1 Gd at 2.32 Å and 4 Yb at 2.63 Å", "N2": "1 B at 1.46 Å, 1 Yb at 2.30 Å and 4 Gd at 2.63 Å"}, "shortest_distances_of_other_pairs_Å": {"Yb–Yb": 3.71}, "lowest_mixture_of_other_formulas": [{"formula": "GdRhBN", "space_group": "P4/nmm", "share_of_atoms": 0.5, "formation_energy_eV_per_atom": -1.252, "structure_is_from": "OQMD"}, {"formula": "YbRhBN", "space_group": "P4/nmm", "share_of_atoms": 0.5, "formation_energy_eV_per_atom": -1.175, "structure_is_from": "Alexandria"}], "energy_above_that_mixture_meV_per_atom": -5}, "notes_on_the_results": {"notes": ["Through its 5 N, Gd shares edges with 4 Gd and 4 Yb, and corners with 4 Gd (Gd–N–Gd 174°). Through its 5 N, Yb shares edges with 4 Gd and 4 Yb, and corners with 4 Yb (Yb–N–Yb 175°). That count leaves out Rh and B.", "The formation energy is relative to ferromagnetic hcp Gd, fcc Yb, fcc Rh, α-rhombohedral B and N₂ molecules."]}, "run_times": {"relaxation_and_ground_state": ["The learned potential PET-OMat, first guess at the structure, which DFT may not use (8 atoms): 10 s on 4 vCPUs (Intel Xeon).", "r²SCAN single point, 7 runs (8 atoms, spin-polarised): from 52 s (100 k-points) to 4.8 min (1,000 k-points) on 4 vCPUs, summing to 16 min.", "r²SCAN single point, 4 runs (16 atoms, spin-polarised, light settings): from 52 s (256 k-points) to 84 s (216 k-points) on 16 vCPUs (Intel Xeon), summing to 4.3 min.", "r²SCAN relaxation (8 atoms, 384 k-points, spin-polarised, 8 steps): 3.4 min on 16 vCPUs (Intel Xeon).", "r²SCAN single point, 3 runs (16 atoms, spin-polarised): from 18 s (216 k-points, light settings) to 35 s (500 k-points) on 16 vCPUs (Intel Xeon), summing to 88 s.", "r²SCAN single point with band energies (16 atoms, 500 k-points, bands at 336 k-points, spin-polarised): 1.9 min on 16 vCPUs (Intel Xeon).", "r²SCAN single point with density of states (16 atoms, 108 k-points, 864-point k-mesh for the density of states, spin-polarised): 69 s on 16 vCPUs (Intel Xeon).", "r²SCAN+SOC single point with density of states (16 atoms, 108 k-points, 864-point k-mesh for the density of states): 3.9 min on 16 vCPUs (Intel Xeon).", "Together these used 5.4 vCPU-hours."]}}